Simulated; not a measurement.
{"formula": "CdF2", "space_group": "Fm-3m", "property": "sound speeds, the Debye temperature, and rough estimates of the thermal conductivity", "method": {"name": "Christoffel's equation for sound, starting from the crystal as relaxed in r²SCAN+D3", "program": "dft", "run_in": "r²SCAN+D3", "by_quantity": ["Debye temperature, longitudinal speed of sound, transverse speed of sound: r²SCAN+D3, from the elastic constants"], "in_general": "The elastic constants, from strained cells in the ground state's own method, give the speeds and the Debye temperature. Cahill's model gives the conductivity of a glass, and Slack's formula a rough one for the crystal, with no scattering calculated and the anharmonicity guessed from Poisson's ratio. In our test on 51 measured crystals, with r²SCAN's elastic constants, Slack's was typically off by a factor of 2.6, either way. The ground state's own program gives the stresses. Our own scripts fit the elastic constants to them, and apply the published formulas."}, "structure": {"cell": {"a": 5.373}, "sites": [["Cd", "4a", 0, 0, 0], ["F", "8c", 0.25, 0.25, 0.25]], "relaxed_in": "r²SCAN+D3", "starting_structure": "a measured one from the Crystallography Open Database"}, "values": {"longitudinal_sound_speed_of_a_polycrystal_in_km/s": 5.03, "shear_sound_speed_of_a_polycrystal_in_km/s": 2.34, "Debye_mean_of_the_sound_speeds_in_km/s": 2.6, "highest_sound_speed_in_any_direction_in_km/s": 5.49, "lowest_sound_speed_in_any_direction_in_km/s": 1.97, "acoustic_impedance_of_a_polycrystal_in_MRayl": 32.4, "Debye_temperature_from_the_elastic_constants_in_K": 330, "least_lattice_thermal_conductivity_at_300_K_by_Cahill's_model_in_W/(m_K)": 0.88, "lattice_thermal_conductivity_at_300_K_by_Slack's_formula_in_W/(m_K)": 4.1}, "notes_on_the_results": {"notes": ["Sound, from the elastic constants by the DFT code's r²SCAN+D3: in a polycrystal 5.03 km/s lengthwise and 2.34 in shear, from a bulk modulus of 116 GPa, a shear modulus of 35.4 GPa and a density of 6.44 g/cm³. Its acoustic impedance is 32.4 MRayl.", "The three waves' speeds in km/s are 5.49, 1.97 and 1.97 along a. Over all directions they range from 1.97 to 5.49.", "Debye temperature: 330 K, from a mean speed of 2.60 km/s, which is over the single crystal's directions and weights the slowest waves most.", "Cahill's model gives 0.88 W/(m K) at 300 K for the conductivity that its lattice would have as a glass, which is roughly the least that it could have.", "Slack's formula gives 4.1 W/(m K) at 300 K, for 3 atoms in the primitive cell and a Grüneisen parameter of 2.23, which is only guessed from Poisson's ratio, 0.36. No scattering of phonons was calculated."]}, "run_times": {"this_calculation": ["r²SCAN+D3 relaxation in a fixed cell for the elastic constants, 2 runs (3 atoms, 8×8×8 k-mesh, 3 steps): 5 to 14 s each on 4 vCPUs (Intel Xeon)."]}}